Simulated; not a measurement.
{"formula": "CaCu2S2", "space_group": "P-3m1", "property": "Seebeck coefficient against doping and temperature", "of": {"carriers": "electrons"}, "method": {"name": "Boltzmann equation at a constant relaxation time, on r²SCAN's bands with spin–orbit coupling", "program": "The DFT code and BoltzTraP2 26.3.1"}, "notes": ["BoltzTraP2 interpolated the bands from 196 k-points that symmetry leaves distinct, and misses further points near the edges by about 1 meV.", "Each mass is that of one parabolic band with as many electrons and the same conductivity or Seebeck coefficient.", "The values without an axis are for grains of all orientations side by side.", "While one sign of carrier conducts, the coefficient depends on how the relaxation time changes with energy, and not on its length. The second set of values has scattering in proportion to the density of states, which in doped crystals missed measurements by more, nearly always falling short, and sometimes had the wrong sign.", "Doping only moves the Fermi level in the static crystal's bands, which is crude at 10²¹ per cm³. Phonon drag and polarons are left out, and whether the crystal can be so doped or so heated isn't calculated.", "The remaining notes are on the crystal's structure and ground state.", "r²SCAN puts Cu's and Ag's filled d levels too high, so such a compound's gap is typically 0.6 to 1.1 eV too narrow, and can close."], "caution": "Some of these results are doubtful; see the notes after them.", "structure": {"cell": {"a": 3.894, "c": 6.506}, "sites": [["Ca", "1a", 0, 0, 0], ["Cu", "2d", "1/3", "2/3", 0.3744], ["S", "2d", "1/3", "2/3", 0.7412]], "relaxed_in": "r²SCAN", "starting_structure": "a measured one from the Crystallography Open Database"}, "values": {"net_doping_per_cm3": [1e+18, 1e+19, 1e+20, 1e+21], "seebeck_coefficient_microvolt_per_K": {"300 K": [-303, -129, -36, null], "600 K": [-398, -210, -90, null], "900 K": [-482, -292, -166, -146]}, "seebeck_coefficient_with_scattering_by_density_of_states_microvolt_per_K": {"300 K": [-250, -87, -9, null], "600 K": [-338, -153, -21, null], "900 K": [-397, -206, -49, 54]}, "seebeck_coefficient_by_axis_microvolt_per_K": {"a": {"300 K": [-302, -128, -35, null], "600 K": [-396, -208, -96, null], "900 K": [-488, -300, -185, -167]}, "c": {"300 K": [-306, -131, -39, null], "600 K": [-401, -213, -82, null], "900 K": [-471, -280, -132, -74]}}, "conductivity_over_relaxation_time_1e18_per_ohm_m_s": {"300 K": [0.12, 1.1, 8.6, null], "600 K": [0.11, 1.0, 7.9, null], "900 K": [0.09, 0.87, 6.8, 38]}, "conductivity_over_relaxation_time_by_axis_1e18_per_ohm_m_s": {"a": {"300 K": [0.11, 1.1, 7.7, null], "600 K": [0.1, 0.96, 7.2, null], "900 K": [0.085, 0.82, 6.5, 44]}, "c": {"300 K": [0.13, 1.3, 10, null], "600 K": [0.12, 1.2, 9.3, null], "900 K": [0.1, 0.98, 7.3, 25]}}, "undoped_seebeck_coefficient_microvolt_per_K": {"900 K": -548}, "undoped_seebeck_coefficient_with_scattering_by_density_of_states_microvolt_per_K": {"900 K": -890}, "undoped_seebeck_coefficient_by_axis_microvolt_per_K": {"a": {"900 K": -495}, "c": {"900 K": -643}}, "undoped_conductivity_over_relaxation_time_1e18_per_ohm_m_s": {"900 K": 0.00029}, "undoped_conductivity_over_relaxation_time_by_axis_1e18_per_ohm_m_s": {"a": {"900 K": 0.00028}, "c": {"900 K": 0.00031}}, "undoped_carriers_of_each_sign_per_cm3": {"900 K": 2500000000000000.0}, "fermi_level_above_the_conduction_band_bottom_eV": {"300 K": [-0.02, 0.06, 0.29, null], "600 K": [-0.11, 0.03, 0.26, null], "900 K": [-0.23, -0.04, 0.2, 0.48]}, "conductivity_mass_in_electron_masses": {"300 K": [0.24, 0.25, 0.33, null], "600 K": [0.26, 0.27, 0.35, null], "900 K": [0.31, 0.32, 0.42, 0.75]}, "seebeck_mass_in_electron_masses": {"300 K": [0.23, 0.23, 0.26, null], "600 K": [0.24, 0.24, 0.34, null], "900 K": [0.3, 0.32, 0.51, 2.0]}, "highest_power_factor_over_relaxation_time_1e10_W_per_m_K2_s": {"300 K": 14, "600 K": 49, "900 K": 81}, "doping_at_that_power_factor_per_cm3": {"300 K": 6e+20, "600 K": 9e+20, "900 K": 1e+21}, "seebeck_coefficient_at_that_power_factor_microvolt_per_K": {"300 K": -72, "600 K": -117, "900 K": -146}, "with_a_coefficient_of_at_least_100_microvolt_per_K": {"highest_power_factor_over_relaxation_time_1e10_W_per_m_K2_s": {"300 K": 1.9}, "doping_at_that_power_factor_per_cm3": {"300 K": 9e+18}, "seebeck_coefficient_at_that_power_factor_microvolt_per_K": {"300 K": -134}}, "gap_of_these_bands_eV": 1.61}, "ground_state": {"method": "r²SCAN", "program": "dft", "energy_above_hull_meV_per_atom": 17, "magnetic_order": "none"}, "notes_on_the_results": {"notes": ["The bands have a gap of 1.61 eV, against a gap of 1.62 eV without spin–orbit coupling.", "Within 0.3 eV of their bottom, the conduction bands have minima at Γ (one valley).", "The undoped values hang on the gap, and the coefficient above all on the assumption that electrons and holes have the same relaxation time. At 900 K they hold only for a perfect crystal, since a real one's defects can outnumber so few carriers. At 900 K the coefficient can be tens of μV/K off, since the sums count no state over 18 kT from the Fermi level. At 300 and 600 K the gap is too wide for the sums to give them.", "A null Seebeck coefficient at one doping is where the Fermi level would lie over 0.5 eV beyond the gap, which wasn't calculated.", "The highest power factor is sought among the dopings of 10¹⁷ to 10²¹ per cm³ that give the coefficient the carriers' own sign, and leave the Fermi level within 0.5 eV of the gap. At 300, 600 and 900 K it is still rising at one of those limits. At 300 K its coefficient is under 100 μV/K in size, so the carriers' own conduction of heat would leave a poor thermoelectric.", "The remaining notes are on the crystal's structure and ground state.", "Only estimates put some other structures of this formula higher, so one may still be lower. They rest partly on a stored DFT result in the DFT code's r²SCAN+rVV10, shifted by a fit to the scale of the DFT code's r²SCAN, and partly on a structure that a learned potential relaxed, and DFT didn't."], "on_the_method": {"known_error": "In our only tests with gaps over 1 eV in r²SCAN, on three oxides and TiCoSb, whose gaps reach 2.2 eV, it fell short of all 14 measured coefficients, typically by a third."}}, "run_times": {"this_property": ["r²SCAN+SOC single point with band energies, 2 runs (5 atoms, 144 k-points): 13 s (bands at 54 k-points) and 18 s (bands at 63 k-points) on 4 vCPUs (AMD EPYC).", "r²SCAN+SOC single point with band energies (5 atoms, 144 k-points, bands at 107 k-points): 10 s on 16 vCPUs (AMD EPYC).", "BoltzTraP2, band interpolation and Boltzmann transport (5 atoms, 7 bands, 196 irreducible k-points): 6 s on 4 vCPUs (AMD EPYC).", "BoltzTraP2, band interpolation and search for valleys (5 atoms, 7 bands, 196 irreducible k-points): 6 s on 4 vCPUs (AMD EPYC).", "Together these used 5.5 vCPU-minutes."]}}